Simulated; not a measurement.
{"formula": "Mg7InGa5", "space_group": "Imm2", "property": "plasma frequency and Fermi velocity", "method": {"name": "r²SCAN", "program": "The DFT code and BoltzTraP2 26.3.1", "known_error": "In our tests on 28 metals, its plasma frequencies missed the measured ones by 13% in the median and were mostly too high, most of all in the magnets Fe and FeSn, at 1.7 and 2.6 times the measured."}, "notes": ["BoltzTraP2 interpolated the bands from 7480 irreducible k-points. The sums over the Fermi surface are at 300 K, without spin–orbit coupling. The plasma frequency is Drude's, unscreened. All electrons are taken to have one mean free path λ, which isn't calculated. Correlations that make electrons heavier are left out."], "values": {"plasma_frequency_eV": 5.83, "rms_fermi_velocity_1e5_m_per_s": 8.28, "resistivity_times_mean_free_path_1e-16_ohm_m2": 12.9, "lowest_plasma_frequency_eV": 4.53, "highest_plasma_frequency_eV": 6.65, "resistivity_times_mean_free_path_along_best_axis_1e-16_ohm_m2": 10.6, "resistivity_times_mean_free_path_along_worst_axis_1e-16_ohm_m2": 19.3}, "structure": {"cell": {"a": 5.443, "b": 9.665, "c": 10.11}, "sites": [["Mg", "2a", 0, 0, 0], ["Mg", "2a", 0, 0, 0.2946], ["Mg", "2b", 0, 0.5, 0.3676], ["Mg", "4d", 0, 0.3232, 0.1227], ["Mg", "4d", 0, 0.3395, 0.6351], ["In", "2a", 0, 0, 0.687], ["Ga", "2b", 0, 0.5, 0.8907], ["Ga", "8e", 0.2515, 0.2498, 0.8806]], "relaxed_in": "r²SCAN", "starting_structure": "a calculated one from the Alexandria database"}, "ground_state": {"method": "r²SCAN", "program": "dft", "energy_above_hull_meV_per_atom": 106, "magnetic_order": "none"}, "notes_on_the_results": {"notes": ["The plasma frequency is 6.65 eV along a, 6.10 along b and 4.53 along c, with a root mean square of 5.83. On their own k-mesh, these sums have 0.39 states per eV and atom at the Fermi level.", "The resistivity times λ is 10.6 × 10⁻¹⁶ Ω m² along a, 11.5 along b and 19.3 along c, with a harmonic mean of 12.9."]}, "run_times": {"this_property": ["r²SCAN single point with band energies, 15 runs (13 atoms, 160 k-points): from 8 s (bands at 59 k-points) to 98 s (bands at 1,870 k-points) on 16 vCPUs, summing to 13 min.", "BoltzTraP2, band interpolation and Boltzmann transport, 5 runs (13 atoms, 7 bands): from 6 s (59 irreducible k-points) to 57 s (2,702 irreducible k-points) on 4 vCPUs (AMD EPYC), summing to 97 s.", "BoltzTraP2, band interpolation and Boltzmann transport (13 atoms, 7 bands, 7,480 irreducible k-points): 3.0 min on 32 vCPUs (Intel Xeon).", "Together these used 5.1 vCPU-hours."]}}